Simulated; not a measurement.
{"material": "amorphous In₅₅Zn₂₄Zr₂₁ oxide", "nominal_atomic_percent": {"In": 22.13, "O": 59.76, "Zn": 9.66, "Zr": 8.45}, "how_its_cells_were_made": "The learned potential PET-MAD-S 1.6 cooled 6 melts of about 99 atoms (starting temperature 3500 to 4100 K) at 78 to 90 K/ps, with its pressure corrected to DFT's, to 45% of their starting temperature, and then to 300 K in a few ps. VASP, in r²SCAN+rVV10 without spin, then relaxed each glass's atoms and volume at 0 K. Springs kept the hot anions from pairing. So fast a quench leaves more disorder than a real glass has, and the composition may really crystallise or unmix.", "cell": "Number 4 of 6. One cell's values scatter about the glass's.", "atoms_in_the_cell": {"In": 22, "O": 60, "Zn": 9, "Zr": 9}, "structure": {"method": "A learned potential's quench, last relaxed in r²SCAN+rVV10 by our DFT code.", "cubic_cell_side_angstrom": 10.986, "positions_angstrom": {"In": [[10.58, 9.14, 6.99], [5.96, 7.86, 10.07], [1.22, 9.64, 3.38], [9.92, 7.61, 9.79], [9.63, 10.36, 1.5], [7.79, 6.24, 7.08], [0.86, 2.04, 2.21], [5.9, 0.66, 5.85], [1.64, 10.3, 10.86], [6.59, 0.28, 1.06], [8.21, 10.93, 9.18], [1.29, 4.49, 10.34], [5.03, 3.18, 3.49], [4.48, 5.59, 1.17], [7.83, 2.66, 7.24], [10.22, 3.92, 4.54], [2.58, 10.76, 6.02], [7.07, 5.99, 3.89], [7.83, 5.15, 10.0], [2.17, 5.41, 3.8], [4.93, 10.87, 9.09], [5.22, 8.4, 6.81]], "O": [[3.62, 7.11, 6.7], [6.69, 7.65, 8.11], [2.44, 5.75, 0.64], [1.92, 5.74, 8.51], [6.58, 2.03, 2.46], [3.03, 3.33, 9.88], [2.24, 8.85, 1.73], [0.66, 8.48, 5.09], [8.94, 8.31, 5.7], [7.11, 4.39, 8.14], [3.28, 0.32, 10.23], [6.06, 4.89, 2.5], [6.65, 2.6, 5.45], [4.4, 10.72, 7.06], [5.04, 10.34, 2.07], [9.17, 1.92, 8.79], [10.32, 0.16, 6.74], [7.93, 7.14, 10.75], [9.41, 9.32, 8.76], [0.36, 2.95, 0.43], [7.76, 9.65, 2.06], [1.73, 9.51, 7.43], [8.61, 0.66, 0.22], [6.81, 0.83, 7.83], [8.39, 4.26, 3.6], [8.01, 0.29, 4.66], [0.57, 0.0, 1.59], [4.3, 3.88, 7.36], [6.53, 9.97, 10.16], [9.31, 5.85, 8.57], [4.96, 7.66, 0.89], [9.97, 9.91, 3.61], [1.93, 1.79, 6.81], [9.42, 5.62, 5.88], [8.43, 3.72, 0.25], [3.65, 4.24, 4.72], [6.2, 6.13, 5.74], [9.91, 2.0, 3.28], [0.54, 6.57, 2.94], [6.2, 7.95, 3.53], [8.72, 7.25, 3.32], [4.0, 3.58, 1.66], [0.51, 3.6, 8.37], [0.48, 0.51, 9.54], [5.66, 5.49, 10.3], [3.61, 6.61, 3.02], [1.2, 3.47, 3.75], [6.26, 9.61, 5.51], [10.24, 8.44, 0.84], [2.78, 1.29, 1.85], [9.72, 2.54, 6.05], [10.9, 6.05, 10.79], [1.16, 0.51, 4.49], [4.26, 8.65, 8.91], [3.25, 9.67, 4.21], [5.59, 1.55, 10.63], [1.51, 8.32, 10.15], [4.17, 1.49, 4.63], [0.79, 5.48, 5.48], [0.25, 7.4, 7.82]], "Zn": [[4.41, 5.38, 6.16], [2.66, 3.22, 7.97], [7.52, 3.72, 1.83], [2.52, 2.62, 5.11], [3.79, 0.32, 3.14], [8.42, 7.74, 1.49], [5.13, 4.48, 8.85], [7.85, 2.2, 3.93], [9.65, 2.32, 10.75]], "Zr": [[4.43, 8.47, 2.68], [7.78, 9.21, 4.19], [1.13, 7.21, 1.02], [3.78, 2.1, 0.26], [10.37, 7.08, 4.61], [2.41, 7.79, 8.31], [0.09, 1.57, 8.02], [10.06, 0.64, 4.8], [0.12, 5.43, 7.48]]}}, "density": {"method": "The volume that VASP's r²SCAN+rVV10 gave after the learned potential's quench.", "known_error": "It was 4% from the measured density (root mean square) in 45 oxide glasses and dense films.", "g_per_cm3": 6.13}, "thermal_conductivity": {"method": "Calculated by the harmonic theory of Allen and Feldman, in r²SCAN+rVV10 without spin, by our plane-wave PAW DFT code. That relaxed the cell's atoms again at its volume, to 0.003 eV/Å, and found its force constants by perturbation theory, at 500 eV and Γ. They were interpolated to 4×4×4 wavevectors, with the long-ranged forces of the Born charges. A mode's diffusivity sums its couplings to the others by the heat flux, and we gave that sum's delta function a Gaussian's standard deviation of 0.97 meV, which is four spacings of the lower half of the modes. The modes have Bose–Einstein statistics, and the structure is frozen at every temperature. Anharmonicity, the long free paths of sound waves, any electrons' heat and a film's interfaces are left out.", "known_error": "It usually reads low, and it failed its check on films. For about 55 bulk oxide glasses at room temperature, it gave a median 0.8 of the measured value, and 0.65 to 1.1 for eight in ten. About a quarter of those were measured as diffusivities, which we multiplied by our own heat capacities. For 19 oxide and nitride films the median was 0.8 too, but that range was 0.5 to 1.6, and it predicted the changes between one laboratory's films no better than assuming none. In–Zn and In–Ga–Zn oxides read 0.45 to 0.75, and no oxide of Hf or Zr could be checked. Other temperatures are nearly unchecked, and the cold values can be much lower still, as Si₃N₄'s was at 100 K.", "at_300_k_w_per_m_k": 0.812, "along_x_y_and_z_at_300_k_w_per_m_k": [0.786, 0.824, 0.826], "by_temperature_w_per_m_k": {"100 K": 0.447, "150 K": 0.594, "200 K": 0.695, "250 K": 0.764, "300 K": 0.812, "400 K": 0.87, "500 K": 0.901, "600 K": 0.92}}, "dielectric_response": {"method": "Perturbation theory in r²SCAN+rVV10 by our DFT code, on a shifted 2×2×2 mesh, with the ions' part from the harmonic modes at Γ. One soft mode can dominate that part in a cell.", "known_error": "These weren't themselves checked against measurements. In 356 oxide cells both constants were a median 2% above those of a method in VASP, whose static constant erred by about 25% against measured oxides. That one was 1.6 to 1.8 times too high for five of nine films with much La or Zr, and only 0.4 to 0.6 of the four highest measured constants, those of Nb₂O₅, SrTa₂O₆, LaLuO₃ and a bismuth borate.", "electronic_dielectric_constant": 4.33, "static_dielectric_constant": 18.2, "mean_born_charges_e": {"In": 3.31, "O": -2.27, "Zn": 2.09, "Zr": 4.92}}, "run_times": ["r²SCAN+rVV10 relaxation, perturbation theory with a field and Allen–Feldman sums in our DFT code (100 atoms): 479 s on 16 vCPUs (AMD EPYC)."]}